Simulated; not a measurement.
{"step": "HCl* + O* → OH* + Cl*", "covered_by": "O*, 12 in the cell, or 10.4 a nm²", "face": "NiSi(111)", "about": "Part of a network of reactions for the thermal atomic layer deposition of NiSi on itself. The slab was cut from the crystal at rev-vdW-DF2's lattice (a = 5.156, b = 3.364, c = 5.600 Å), and is 8.2 Å thick, with its lowest 57% of atoms held and Ni and Si outermost. In rev-vdW-DF2 it had the lowest surface energy, by only 1 to 3%, of 39 endings of 9 low-index faces that aren't polar, each in its smallest cell, at chemical potentials midway between those of the film's equilibria with its two neighbouring solids. In rev-vdW-DF2's tests of this slab with Cl, CO and an adatom, a finer k-mesh than the energies' moved an energy of adsorption by up to 0.01 eV (0.8%), a wider cell (where the site was the same) by 0.009 eV (0.7%), and more held layers by 0.03 eV (2.3%), where the percentages are of those energies' mean size.", "method": "Plane-wave PAW DFT in our DFT code. rev-vdW-DF2 made the structures and vibrations, from starts that learned potentials proposed, and r²SCAN+rVV10, optB88-vdW and RPBE are single points on those structures. optB88-vdW is close kin to rev-vdW-DF2, so their agreement shows little. RPBE has no dispersion, so it binds large fragments too weakly, to the slab and to each other. A star marks what is adsorbed. Energies are electronic, with no zero-point energy unless they say so. PET-MAD ran with D3 dispersion. The slab is Ni42Si48, with its lowest 51 atoms held, in a cell of 1.16 nm² by 25 Å, with a dipole correction. Its k-mesh is 2×2 shifted for structures and 3×3 shifted for energies, which are extrapolated from a Gaussian smearing of 0.2 eV. Each energy had a search for lower electronic states. rev-vdW-DF2's also tested for a magnet, and the other methods have spin only where it found one. In a bond or a structure the slab's atoms are marked (s) and the layer's (l), and z is from the slab's highest atom under the layer alone. Atoms count as bonded within 1.22 times the sum of their covalent radii plus 0.1 Å, and hollows of different stacking aren't told apart. Wavenumbers are with the slab held still, so by the reduced mass the stretch of a bond to one of its atoms is too low, by up to about half where that atom is much the lighter. The layer is held still too, so the stretch of a heavy atom's bond to one of its light atoms can be several times too low. The layer's copies are spectators, and whatever the equation names is added to them. Every structure has that same count, which stay whole on the slab but are arranged anew, and its energy is taken against the layer alone, as its own search arranged it, which needn't be the lowest way. What is added can squeeze the spectators into the rest of a small cell, which can cost more than on a wide face at this coverage. Only a metal atom that is added, bare or in a complex, may bond to spectators, and not if one of its ligands is their like. Any other bond to one counts as another species, and so as another step. Whether such a layer would form, or last at a process's temperature, isn't tested here. Each reactant and product is at its lowest found, in a cell of its own with the whole layer.", "the_layer_alone_in_rev-vdW-DF2": {"copies_by_their_bonds": {"O to 2 Si": 9, "O to 2 Ni and 1 Si": 1, "O to 1 Ni and 2 Si": 1, "O to 1 Ni and 1 Si": 1}, "it_rebuilds_the_face": "It moves atoms of the slab by up to about 1.8 Å."}, "search": "The learned potential PET-MAD began 18 scans and 40 guesses with the bonds half made, tried tops in 64 further arrangements of the spectators, and refined the lowest. DFT tried 2 of its lowest paths, and a lower one may exist. Moves between sites, of the spectators too, are taken to be faster than the step.", "known_errors": ["Against 15 barriers of small molecules on Ru, Rh, Ir and NiAl, derived from measurements (three are those of functionals that match molecular beams, one of them RPBE), the mean absolute error was 0.41 eV (46% of the mean size) in rev-vdW-DF2, 0.50 (55%) in r²SCAN+rVV10, 0.35 (39%) in optB88-vdW and 0.16 (18%) in RPBE. On average rev-vdW-DF2 put the 7 from the gas 0.56 eV (77%) too low, the 5 splittings on the surface 0.29 eV (31%) too low and the 3 recombinations 0.28 eV (22%) too high. In rev-vdW-DF2, 29 differences between them of over 0.2 eV (0.87 on average) were 58% off, and 86% had the right sign. So rev-vdW-DF2 missed our pass mark (0.2 eV and 25%, with differences under 50% off and 85% right in sign). RPBE met it. Trends between faces are barely tested. No measured case had a halogen, a precursor or a large ligand, or was on Mo or a silicide.", "That check is of clean faces. Among spectators only two values were checked, water's binding among O on Ru and CO's barrier to burning among O on Rh (with 0.44 of a layer, against the measured 0.5), and the mean absolute error was 0.18 eV (20% of the mean size) in rev-vdW-DF2, 0.33 (37%) in r²SCAN+rVV10, 0.18 (21%) in optB88-vdW and 0.27 (30%) in RPBE. These are too few for a pass.", "A lower arrangement may exist. A fragment that is no step's reactant has seldom had such a start.", "Of 161 random states and tops on covered faces, a search twice as long from another seed found one lower by over 0.1 eV for 29 (18%), by 1.12 eV at most, and only a higher one for 25. It found one for 1 of the 2 that had none.", "In 14 random cases with no spin in the narrower cells, VASP's r²SCAN+rVV10 gave the saddles' heights over their two ends within 0.008 eV of this program's on average (1.0% of their mean size), and 0.04 eV at worst."], "outcome": "The top is a saddle that was converged on DFT's forces, with a negative curvature along its mode. DFT relaxations from its two sides gave the structures before and after it. Those could stop at 0.05 eV/Å, so either may be a shelf and no true minimum.", "top_above_the_reactants_eV": {"covered": {"rev-vdW-DF2": -0.08, "r²SCAN+rVV10": -0.22, "optB88-vdW": -0.33, "RPBE": -0.07, "range": "0.26 eV, 149% of their mean size (0.25 eV without RPBE)"}, "clean": {"rev-vdW-DF2": -0.01, "r²SCAN+rVV10": 0.01, "optB88-vdW": 0.02, "RPBE": 0.14}}, "top_above_the_products_eV": {"covered": {"rev-vdW-DF2": 0.56, "r²SCAN+rVV10": 0.52, "optB88-vdW": 0.37, "RPBE": 1.0, "range": "0.63 eV, 103% of their mean size (0.19 eV without RPBE)"}, "clean": {"rev-vdW-DF2": 1.37, "r²SCAN+rVV10": 1.57, "optB88-vdW": 1.39, "RPBE": 1.61}}, "reaction_energy_eV": {"covered": {"rev-vdW-DF2": -0.64, "r²SCAN+rVV10": -0.74, "optB88-vdW": -0.7, "RPBE": -1.07, "range": "0.43 eV, 55% of their mean size (0.10 eV without RPBE)", "signs": "agree"}, "clean": {"rev-vdW-DF2": -1.38, "r²SCAN+rVV10": -1.57, "optB88-vdW": -1.37, "RPBE": -1.47}}, "rise_of_the_top_from_the_clean_face_eV": {"r²SCAN+rVV10": -0.57, "optB88-vdW": -0.69, "RPBE": -0.24, "signs": "agree"}, "rates": {"about": "By transition-state theory, at kT/h over the highest in free energy of the top and the two sides, with no tunnelling, diffusion or count of equivalent paths. Where two fragments meet, a constant is per site, and is to be multiplied by both coverages. The adsorbate's atoms vibrate harmonically on a rigid slab, with imaginary modes and those under 50 cm⁻¹ raised to that, which understates the entropy of what is loosely bound. They leave out the layer's own vibrations and the entropy of its arrangements.", "°C": [200, 300, 400], "forward": "In every method its free energy only falls, so it's at the theory's ceiling of kT/h, about 1e13 per s.", "backward": {"rev-vdW-DF2_zero_point_change_to_the_top_eV": -0.12, "rev-vdW-DF2_prefactor_over_the_top_at_300_°C_per_s": "1.0e+12", "log10_rate_constant_per_s": {"rev-vdW-DF2": [6.6, 7.8, 8.6], "r²SCAN+rVV10": [5.5, 6.8, 7.8], "optB88-vdW": [6.0, 7.2, 8.1], "RPBE": [2.0, 3.9, 5.3], "range": [4.6, 3.9, 3.3], "range_without_RPBE": [1.1, 1.0, 0.8]}}}, "in_rev-vdW-DF2": {"apart": {"HCl*": "Cl to 1 Ni", "O*": "O to 2 Si", "Cl*": "Cl to 1 Si", "OH*": "O to 1 Si"}, "along_the_path": {"before": {"eV_against_the_top_on_the_structures_mesh": -0.01, "parting_Cl1–H2_Å": 1.36, "forming_H2–O3_Å": 1.7, "bonded": "Cl to 1 Ni; O to 2 Si"}, "top": {"eV_against_the_top_on_the_structures_mesh": 0.0, "parting_Cl1–H2_Å": 1.44, "forming_H2–O3_Å": 1.44, "bonded": "Cl to 1 Ni; O to 2 Si"}, "after": {"eV_against_the_top_on_the_structures_mesh": -0.17, "parting_Cl1–H2_Å": 1.92, "forming_H2–O3_Å": 1.04, "bonded": "Cl to 1 Ni; O to 2 Si"}}, "at_the_top": {"bonds_to_the_slab_Å": {"Cl1–Ni(s)": [2.34], "O3–Si(s)": [1.7, 1.73]}, "own_bonds_Å": {"Cl1–H2": 1.44}, "bader_charge_e": -1.54, "bader_charges_e": {"Cl1": -0.42, "H2": 0.46, "O3": -1.58}, "work_function_eV": {"the_layer_alone": 5.84, "with_it": 5.75}, "wavenumbers_cm-1": "138i 109 176 262 340 659 851 934 1182", "to_the_nearest_spectators_Å": ["O3–O(l) 2.57", "O3–O(l) 2.71", "Cl1–O(l) 3.30"], "structure_Å": "Cl1 0.00 0.00 1.23; H2 0.90 -0.91 0.56; O3 1.74 -1.85 -0.12; Ni(s) -0.18 1.82 -0.23; Si(s) 1.17 -3.18 -1.05; Si(s) 3.31 -1.24 -0.38; O(l) 3.22 0.16 0.52; O(l) 4.37 -2.33 0.36; O(l) 1.80 2.25 -0.38"}}, "notes": ["HCl* is bound differently on the clean face (no bond to the slab), so the two faces' values are of unlike states.", "Where a top lies below the reactants or the products, the barrier is only the rise to the higher of those."], "notes_on_the_results": {"doubts": ["HCl*, with the layer, moves an atom of the slab by about 1.96 Å, so it doesn't simply lie on the face as that was cut.", "O*, with the layer, moves an atom of the slab by about 1.9 Å, so it doesn't simply lie on the face as that was cut.", "Cl*, with the layer, moves an atom of the slab by about 1.96 Å, so it doesn't simply lie on the face as that was cut.", "In rev-vdW-DF2 1 of 3 starts of Cl* didn't stay as they were. The lowest of those moved an atom of the surface by 2.4 Å, 0.44 eV above the given state.", "OH*, with the layer, moves an atom of the slab by about 2.18 Å, so it doesn't simply lie on the face as that was cut.", "The top, with the layer, moves an atom of the slab by about 2.05 Å, so it doesn't simply lie on the face as that was cut."]}, "run_times": ["a search for a fragment's layers with the learned potential PET-MAD (111 atoms): 2,216 s on 16 vCPUs (AMD EPYC).", "anneals by molecular dynamics, and relaxations with a learned potential, and not DFT (102 atoms): 138 s on one shared H100.", "relaxations with a learned potential, and not DFT (102 atoms): 3 s on one shared H100.", "rev-vdW-DF2 relaxation of a slab in our DFT code, 5 runs (102 atoms): 75 to 425 s each on 16 vCPUs (AMD EPYC, Intel Xeon).", "rev-vdW-DF2 single point on a slab in our DFT code, with a search for lower electronic states, 4 runs (102 to 105 atoms): 29 to 565 s each on 16 vCPUs (AMD EPYC, Intel Xeon).", "a search for a fragment's poses with the learned potential PET-MAD (92 atoms): 257 s on 16 vCPUs (AMD EPYC).", "a search for a step's saddles with the learned potential PET-MAD, 2 runs (93 to 105 atoms): 1,503 to 3,335 s each on 16 vCPUs (AMD EPYC).", "a search for a fragment's poses among spectators with the learned potential PET-MAD (104 atoms): 567 s on 16 vCPUs (Intel Xeon).", "rev-vdW-DF2 search for a saddle and its ends in our DFT code, with the learned potential PET-MAD choosing the steps (105 atoms): 461 s on 16 vCPUs (AMD EPYC).", "r²SCAN+rVV10 single point on a slab in our DFT code, with a search for lower electronic states, 2 runs (102 to 105 atoms): 149 to 204 s each on 16 vCPUs (AMD EPYC).", "optB88-vdW single point on a slab in our DFT code, with a search for lower electronic states, 2 runs (102 to 105 atoms): 44 to 75 s each on 16 vCPUs (AMD EPYC).", "RPBE single point on a slab in our DFT code, with a search for lower electronic states, 2 runs (102 to 105 atoms): 56 to 78 s each on 16 vCPUs (AMD EPYC, Intel Xeon).", "rev-vdW-DF2 force constants of an adsorbate by finite differences in our DFT code (105 atoms): 441 s on 16 vCPUs (AMD EPYC)."]}